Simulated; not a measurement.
{"formula": "RbOs2O6", "space_group": "Fd-3m", "property": "relaxed structure and ground state", "method": {"name": "optB88-vdW", "program": "VASP 6.6.1", "in_general": "The crystal is relaxed with density functional theory in VASP, a plane-wave PAW code, using optB88-vdW, a nonlocal van der Waals functional, with spin. DFT starts from a learned potential's guess (PET-MAD or PET-OMat) where that lies near the starting structure, and from the starting structure too where the guess goes far. A few collinear magnetic orders are tried wherever a moment survives, and the relaxation keeps the starting symmetry unless such an order lowers it. All this is at 0 K, for perfectly ordered crystals, without zero-point energy, spin–orbit coupling or a Hubbard U. VASP gives the energies, forces and stresses, and our own optimiser moves the atoms and the cell, with the stress corrected for the finite cutoff."}, "structure": {"origin_choice": 2, "cell": {"a": 10.181}, "sites": [["Rb", "8a", 0.125, 0.125, 0.125], ["Os", "16d", 0.5, 0.5, 0.5], ["O", "48f", 0.4342, 0.125, 0.125]], "relaxed_in": "optB88-vdW", "starting_structure": "a measured one from the Crystallography Open Database", "before_relaxation": {"space_group": "Fd-3m", "origin_choice": 2, "cell": {"a": 10.114}, "sites": [["Rb", "8a", 0.125, 0.125, 0.125], ["Os", "16d", 0.5, 0.5, 0.5], ["O", "48f", 0.4332, 0.125, 0.125]]}}, "values": {"volume_Å3_per_atom": 14.66, "density_g_per_cm3": 7.07, "formation_energy_eV_per_atom": -1.436, "band_gap_eV": 0.0, "magnetic_order": "none"}, "measured": ["Measured at 300 K: a = 10.114 Å (Galati et al., Journal of Materials Chemistry, 2006; COD 7202515). The relaxed volume is 2.0% larger. In the measured cell, the relaxed fractional coordinates put every atom within 0.01 Å of its measured place."], "notes_on_the_results": {"notes": ["Relaxed RbOs₂O₆: space group Fd-3m, 18 atoms in the primitive cell, 14.66 Å³ per atom, 7.07 g/cm³", "Neighbours: Rb has 18 O (6 at 3.15 and 12 at 3.65 Å). Os has 6 O at 1.92 Å [OsO₆ octahedron]. O has 2 Os at 1.92 Å (139° apart) and 3 Rb (1 at 3.15 and 2 at 3.65 Å). The shortest Os–Os distance is 3.60 Å.", "Formation energy: −1.436 eV per atom, from bcc Rb (space group Im-3m), hcp Os (space group P6_3/mmc) and O₂ molecules.", "Magnetism: no moments. No lower state came from starting with parallel or opposed spins.", "Band gap (optB88-vdW): none, so it is a metal. The density of states at the Fermi level, averaged over about 0.1 eV, is 0.33 per eV per atom."]}, "run_times": {"this_calculation": ["VASP, optB88-vdW single point, 7 runs: from 42 s (18 atoms, 4×4×4 k-mesh, spin-polarised, light settings) to 7.9 min (36 atoms, 32 k-points, spin-polarised, light settings) on 32 vCPUs, summing to 19 min.", "The learned potential PET-OMat, finite-difference Hessian to precondition DFT's relaxation (18 atoms): 8 s on 4 vCPUs (AMD EPYC).", "VASP, optB88-vdW relaxation (18 atoms, 4×4×4 k-mesh, 3 steps): 2.0 min on 32 vCPUs (Intel Xeon).", "VASP, optB88-vdW single point with band energies (18 atoms, 6×6×6 k-mesh, bands at 32 k-points): 89 s on 32 vCPUs (AMD EPYC).", "Together these used 12 vCPU-hours."]}}